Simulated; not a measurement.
{"step": "Si–O + H₂ → Si–H + H–O", "site": "one of the stack's own Si–O bonds", "place": "1.4 Å into the amorphous SiO₂ from interface 2, the N face, (000-1), of Al₀.₂₅Ga₀.₇₅N under SiO₂", "stack": "SiO₂ on the polar faces of Al₀.₂₅Ga₀.₇₅N", "model": "The clean cell has 266 atoms and is 11.5 × 11.5 Å in the plane. It repeats 12 Å of Al₀.₂₅Ga₀.₇₅N and 13 Å of amorphous SiO₂, with no vacuum. In the plane the Al₀.₂₅Ga₀.₇₅N has r²SCAN's lattice constant of GaN (a = 3.184 Å). About a quarter of each plane's cations are Al, at random, but its band edges are an ordered alloy's. The film is one small, fully bonded network of about 2.3 g/cm³, which stands in for the glass. Interface 1 has nine Ga–O and three Al–O bonds to the film. Interface 2 has seven N–Si and four N–Ga bonds to the film, with four Ga atoms in the film beside it. Both faces' bonding was chosen by counting electrons, to fill every bond and to offset the crystal's polarisation. The cell has one threefold Al atom and three threefold O atoms. The cell began with the bonds of a model of SiO₂ on the polar faces of GaN. That is one of 48 networks that were annealed by switching bonds under a model of springs, with six H atoms on chosen sorts of site. The learned potential PET-MAD relaxed the lowest, and r²SCAN chose among eight for a low energy, a clean gap, a small field in the channel and a usual density. The cell was aged until 47 anneals and pushes with PET-MAD proposed nothing that r²SCAN put 0.01 eV lower. r²SCAN then relaxed its atoms and its period. A real interface has many local structures, and this is only one.", "method": "Plane-wave PAW DFT in our DFT code, with waves that fade out about a cutoff of 510 eV and end at 561, the one k-point (¼, ¼, ¼) and 0.01 eV of Gaussian smearing. A model of springs sketched routes for this step, with its possible partners and the sides from which they meet. PET-MAD and another learned potential followed those, and proposed 3 routes. The meta-GGA r²SCAN took a single point at each one's top, and relaxed the ends of each, with all atoms free in a fixed lattice. It ran a climbing-image nudged elastic band of five inner images on 1 of them. The screened hybrid HSE06 then relaxed that route's ends and band again. The values in the double range-separated hybrid HISS are single points on HSE06's structures. The values in r²SCAN+rVV10 and the GGA RPBE are single points on r²SCAN's structures. The periodic images of each stage's fitted dipole are removed by this study's own model of layered dielectrics. Every functional's start, top and end were solved with a search for lower electronic states. This is one step at one site of one model, and another mechanism can be lower. The energies have no vibrations, tunnelling or temperature.", "known_errors": "Against 10 measured activation energies of H₂'s reaction with dangling bonds and of the H's loss, with zero-point terms, HSE06 was 0.35 eV off on average (16% of their size). That missed our marks, but beat predicting no change between like cases. The others' mean misses were: HISS 0.36 eV (17%), r²SCAN 0.39 eV (18%). At the Si and Ge of a channel, its barriers counted from H₂ in the gas were on average 0.33 eV too low (21%), and its energies to free an H atom 0.48 eV too high (18%). Some of the measured barriers count from H₂ dissolved in the oxide, which could move that first error by 0.1 eV (6%) either way. Those are all in Si, SiGe, SiC or SiO₂, and no other material's, passivant's or step's energy was checked. In 162 cases drawn at random, a wider search from another seed found a top over 0.1 eV lower in r²SCAN for 11, by up to 1.05 eV (65% of its barrier). In 124 cases, VASP's r²SCAN barrier on the same structures differed by 0.01 eV on average (0.9%).", "notes": ["In HSE06 and r²SCAN the step between the relaxed ends differs from its name, as Si179–O246 also forms.", "In r²SCAN another route's start, with the reactants placed otherwise, lies 0.05 eV under this one's, so the barrier from there is that much higher.", "In r²SCAN another route's end, with the products placed otherwise, lies 0.07 eV under this one's, so the barrier from there is that much higher."], "conventions": "The reaction energy is the end's less the start's. Each is this route's own local minimum, with the reactants or the products side by side, and their lowest form can lie well under it. Atoms keep their numbers in the clean stack, but for added ones and the site's own H, which follow those, and z runs across the layers. Each near atom is given in one periodic image, so a bond may cross the cell's edge. An IAO charge is an atom's charge in our DFT code's intrinsic atomic orbitals.", "bonds_in_HSE06": {"broken": ["Si192–O251", "H267–H268"], "formed": ["Si179–O246", "Si192–H267", "O251–H268"]}, "barrier_eV": {"HSE06": 2.87, "HISS": 2.96, "r²SCAN": 2.93, "r²SCAN+rVV10": 2.93, "RPBE": 3.08}, "reverse_barrier_eV": {"HSE06": 1.25, "HISS": 1.31, "r²SCAN": 1.14, "r²SCAN+rVV10": 1.12, "RPBE": 1.4}, "reaction_energy_eV": {"HSE06": 1.62, "HISS": 1.65, "r²SCAN": 1.79, "r²SCAN+rVV10": 1.81, "RPBE": 1.68}, "eV over the neutral site alone and H₂ in the gas": {"start": {"HSE06": 0.07, "HISS": 0.05, "r²SCAN": 0.02, "r²SCAN+rVV10": -0.08, "RPBE": 0.26}, "top": {"HSE06": 2.95, "HISS": 3.0, "r²SCAN": 2.95, "r²SCAN+rVV10": 2.85, "RPBE": 3.34}, "end": {"HSE06": 1.7, "HISS": 1.7, "r²SCAN": 1.81, "r²SCAN+rVV10": 1.73, "RPBE": 1.94}}, "agreement_of_the_functionals": {"spread_of_the_barrier": "0.21 eV, or 7% of HSE06's barrier", "all_give_the_reaction_energy_one_sign": true}, "paths": {"HSE06": {"distance_along_it_angstrom": [0.0, 3.02, 5.92, 8.47, 11.16, 13.51, 16.93], "uncorrected_energy_eV": [0.0, 0.01, 0.01, 0.3, 2.88, 1.83, 1.62], "lengths_angstrom": {"Si179–O246": [2.64, 2.62, 2.69, 2.66, 2.42, 2.17, 1.87], "Si192–O251": [1.65, 1.65, 1.65, 1.65, 2.1, 2.89, 3.01], "Si192–H267": [4.35, 4.26, 3.9, 3.17, 1.59, 1.42, 1.43], "O251–H268": [3.67, 2.98, 3.26, 2.64, 1.18, 0.96, 0.96], "H267–H268": [0.74, 0.74, 0.74, 0.74, 0.97, 2.14, 2.91]}}, "r²SCAN": {"distance_along_it_angstrom": [0.0, 2.97, 5.47, 8.21, 10.83, 13.97, 16.08], "uncorrected_energy_eV": [0.0, 0.0, 0.01, 0.43, 2.93, 1.94, 1.79], "lengths_angstrom": {"Si179–O246": [2.66, 2.65, 2.7, 2.68, 2.43, 2.07, 1.89], "Si192–O251": [1.66, 1.66, 1.66, 1.66, 2.15, 2.99, 3.02], "Si192–H267": [4.35, 4.4, 3.84, 3.14, 1.59, 1.42, 1.43], "O251–H268": [3.74, 2.96, 3.17, 2.55, 1.19, 0.96, 0.96], "H267–H268": [0.74, 0.74, 0.74, 0.74, 0.96, 2.13, 2.71]}}}, "hydrogen's_vibrations_in_r²SCAN": {"moving_atoms_with_all_others_held": ["H267", "H268"], "harmonic_modes_per_cm": {"start": [163, 213, 243, 295, 351, 4419], "top": ["622i", 725, 1197, 1336, 1839, 2254], "end": [268, 790, 814, 1015, 2476, 3725], "H₂ in the gas": [4437]}, "zero_point_energy_to_add_eV": {"barrier": {"H": 0.103, "D": 0.073}, "top_over_H₂_in_the_gas": {"H": 0.18, "D": 0.13}, "reverse_barrier": {"H": -0.108, "D": -0.076}, "reaction_energy": {"H": 0.211, "D": 0.149}}}, "rates": {"about": "Estimates as (kT/h) exp(−barrier/kT), with any zero-point term above, and with no entropy or tunnelling. They are for atoms that already lie as at that end, so the supply of a reactant isn't in them. A barrier under 0.15 eV has none, nor has a path with no top between its ends, or an end that is held or that lies over a dip. The isotope ratio is from the harmonic partition functions of the modes above. An error of 0.1 eV is a factor of 18 at 125 °C, and of 6 at 400 °C.", "forward at 125 °C": {"log10_per_second": {"HSE06": -24.7, "HISS": -25.9, "r²SCAN": -25.5, "r²SCAN+rVV10": -25.5, "RPBE": -27.4}, "spread_in_decades": 2.7, "rate_over_that_with_D_for_every_moving_H": 1.1}, "forward at 400 °C": {"log10_per_second": {"HSE06": -9.1, "HISS": -9.8, "r²SCAN": -9.6, "r²SCAN+rVV10": -9.6, "RPBE": -10.7}, "spread_in_decades": 1.6, "rate_over_that_with_D_for_every_moving_H": 1.5}, "reverse at 125 °C": {"log10_per_second": {"HSE06": -1.5, "HISS": -2.3, "r²SCAN": -0.1, "r²SCAN+rVV10": 0.1, "RPBE": -3.4}, "spread_in_decades": 3.5, "rate_over_that_with_D_for_every_moving_H": 3.3}, "reverse at 400 °C": {"log10_per_second": {"HSE06": 4.6, "HISS": 4.1, "r²SCAN": 5.4, "r²SCAN+rVV10": 5.6, "RPBE": 3.5}, "spread_in_decades": 2.1, "rate_over_that_with_D_for_every_moving_H": 2.3}}, "electrons_in_HSE06": {"gap of Al₀.₂₅Ga₀.₇₅N, eV": 3.72, "start": {"iao_charges": {"H267": -0.01, "H268": 0.0, "Si192": 1.72, "O251": -0.87}}, "top": {"iao_charges": {"H267": -0.12, "H268": 0.3, "Si192": 1.54, "O251": -0.82}}, "end": {"iao_charges": {"H267": -0.17, "H268": 0.42, "Si192": 1.48, "O251": -0.81}}}, "ends_in_HSE06": {"start": [{"atom": "H267", "bonds_angstrom": {"H268": 0.743}}, {"atom": "H268", "bonds_angstrom": {"H267": 0.743}}, {"atom": "Si192", "bonds_angstrom": {"O255": 1.604, "O253": 1.621, "O251": 1.654, "N13": 1.799}, "bond_angles_degrees": [98.5, 101.5, 103.2, 110.2, 119.1, 119.7]}, {"atom": "O251", "bonds_angstrom": {"Si206": 1.646, "Si192": 1.654}, "bond_angles_degrees": [119.6]}], "end": [{"atom": "H267", "bonds_angstrom": {"Si192": 1.434}}, {"atom": "H268", "bonds_angstrom": {"O251": 0.959}}, {"atom": "Si192", "bonds_angstrom": {"H267": 1.434, "O253": 1.625, "O255": 1.628, "N13": 1.783}, "bond_angles_degrees": [103.4, 104.0, 104.9, 107.1, 114.2, 121.6]}, {"atom": "O251", "bonds_angstrom": {"H268": 0.959, "Si206": 1.617}, "bond_angles_degrees": [113.3]}]}, "near_atoms_in_HSE06_angstrom": {"start": {"H268": [-0.87, 2.45, -1.87], "H267": [-0.82, 1.93, -2.4], "O251": [-0.23, 0.08, 0.86], "Si192": [1.33, 0.57, 1.13], "O172": [1.15, -2.08, 0.85], "Si206": [-1.48, 1.05, 1.31], "O255": [1.1, 2.15, 1.03], "Ga169": [-0.61, -2.46, 1.18], "O257": [1.3, 0.27, -2.27], "O253": [2.47, 0.28, 0.02], "O160": [-1.49, 2.47, 0.66], "O170": [-2.27, -1.97, 0.68], "N13": [1.74, 0.38, 2.87], "Si188": [2.56, 0.93, -1.5], "O246": [-2.95, 0.43, 1.01], "N11": [-1.33, 1.13, 3.09], "N8": [-0.51, -1.91, 3.13], "Si177": [0.82, -0.44, -3.63], "O240": [2.41, 2.52, -1.23], "O232": [-0.7, 0.06, -4.06], "Si208": [1.24, 3.67, 1.47], "Ga27": [0.47, 1.71, 3.7], "Ga26": [1.28, -1.39, 3.64], "O249": [-3.99, 2.47, -0.32], "Ga29": [3.54, 0.91, 3.62], "O217": [1.03, 4.59, -2.28], "O236": [-3.22, 3.58, -2.76], "Si179": [-4.92, 2.19, 1.01]}, "top, those over 0.1 Å from the start": {"H268": [0.0, 0.0, 0.0], "H267": [0.85, 0.08, -0.46], "O251": [-0.6, -0.07, 1.01], "Si192": [1.42, 0.46, 0.98], "O172": [1.09, -1.93, 0.88], "Si206": [-1.73, 1.05, 1.39], "O255": [1.02, 2.04, 0.92], "Ga169": [-0.75, -2.35, 1.22], "O257": [1.75, 0.26, -2.23], "O253": [2.9, 0.41, 0.16], "O170": [-2.45, -1.96, 0.69], "N13": [1.65, 0.34, 2.8], "Si188": [2.94, 1.0, -1.42], "O246": [-3.22, 0.48, 1.04], "N11": [-1.49, 1.12, 3.13], "N8": [-0.63, -1.92, 3.16], "Si177": [1.17, -0.41, -3.58], "O240": [2.67, 2.58, -1.19], "O232": [-0.38, 0.07, -3.91], "Si208": [1.13, 3.57, 1.4], "Ga27": [0.36, 1.65, 3.63], "Ga26": [1.17, -1.4, 3.62], "Ga29": [3.43, 0.9, 3.59], "O217": [1.16, 4.58, -2.21], "O236": [-2.97, 3.71, -2.68]}, "end, those over 0.1 Å from the start": {"H268": [-0.95, 1.61, -0.83], "H267": [0.36, -0.27, 0.97], "O251": [-1.12, 0.84, -0.28], "Si192": [1.5, 0.59, 1.18], "O172": [1.16, -2.32, 0.75], "Si206": [-1.83, 1.2, 1.13], "O255": [0.88, 2.08, 1.04], "O253": [2.66, 0.44, 0.05], "O160": [-2.31, 2.71, 1.1], "O170": [-1.98, -1.28, 0.86], "N13": [1.85, 0.4, 2.92], "O246": [-3.42, 0.61, 1.08], "N11": [-1.32, 1.05, 2.88], "O240": [2.33, 2.58, -1.26], "O249": [-4.09, 2.26, -0.61], "O217": [0.91, 4.59, -2.3], "O236": [-3.23, 3.68, -2.79], "Si179": [-4.67, 1.98, 0.93]}}, "run_times": ["r²SCAN relaxation in our DFT code (266 atoms): 43 s on 16 vCPUs (AMD EPYC).", "r²SCAN single point with a search for lower states in our DFT code (266 atoms): 146 s on 16 vCPUs (AMD EPYC).", "sketches of the reaction's routes from a model of springs: 4 s on 2 vCPUs (AMD EPYC).", "searches for saddles and their ends with a learned potential, and not DFT (268 atoms): 72 s on one shared H100.", "r²SCAN single point in our DFT code, 3 runs (268 atoms): 41 to 60 s each on 16 vCPUs (AMD EPYC).", "r²SCAN relaxation of a reaction's end in our DFT code, 6 runs (268 atoms): 148 to 298 s each on 16 vCPUs (AMD EPYC, AMD EPYC 9755, Intel Xeon).", "search of the reaction's routes with the learned potential PET-MAD (268 atoms): 929 s on 16 vCPUs (AMD EPYC).", "r²SCAN elastic band in our DFT code (268 atoms): 4,859 s on 16 vCPUs (Intel Xeon).", "r²SCAN single point with a search for lower states in our DFT code, 3 runs (268 atoms): 12 to 13 s each on one H100.", "HSE06 relaxation in our DFT code (266 atoms): 25 s on one H100.", "HSE06 single point with a search for lower states in our DFT code (266 atoms): 35 s on one H200.", "HSE06 relaxation of a reaction's end in our DFT code, 2 runs (268 atoms): 18 to 19 s each on one H100.", "HSE06 elastic band in our DFT code (268 atoms): 177 s on one H100.", "HSE06 single point with a search for lower states in our DFT code, 3 runs (268 atoms): 37 to 38 s each on one H100.", "HISS single point with a search for lower states in our DFT code, 4 runs (266 to 268 atoms): 52 to 73 s each on one H100.", "RPBE single point with a search for lower states in our DFT code, 3 runs (268 atoms): 11 s each on one H100.", "RPBE single point with a search for lower states in our DFT code (266 atoms): 142 s on 16 vCPUs (AMD EPYC).", "r²SCAN+rVV10 single point with a search for lower states in our DFT code, 3 runs (268 atoms): 12 to 13 s each on one H100.", "r²SCAN+rVV10 single point with a search for lower states in our DFT code (266 atoms): 160 s on 16 vCPUs (AMD EPYC).", "r²SCAN displacements of hydrogen in our DFT code, 3 runs (268 atoms): 486 to 685 s each on 16 vCPUs (Intel Xeon 6975P-C, Intel Xeon Platinum 8488C)."]}